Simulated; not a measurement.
{"formula": "FeIr6Zn", "space_group": "P4/mmm", "property": "orbital make-up of the electronic states", "method": {"name": "r²SCAN, with Löwdin's projections of the states", "program": "our DFT code", "known_error": "In our tests on 61 crystals, our DFT code and VASP agreed within 0.05 eV on a centre and 1 point on a share nine times in ten, but another choice of orbitals often changes a share by 10 to 60% of itself, and typically moves a centre by 0.1 eV, or by 0.3 for an early metal's d and 0.7 for a metal's p."}, "notes": ["Our DFT code projects the states on free atoms' orbitals, made orthogonal by Löwdin's method, and our own script averages over energy, so counts and shares are approximate.", "A shell's centre is the mean energy of the middle 80% of its filled states, over all its element's atoms, and its marks are the means around their 10% and 90% points. Its count includes its share of the bonds, so a formally empty shell has one too.", "In our tests against measurement (in arXiv:1505.05245 and arXiv:2007.11150), r²SCAN put the d states of Zn and Cd 1.6 to 3.2 eV too high.", "Energies are from the Fermi level, and states are counted down to −12 eV, or −17 for Zn 3d. A shell may have gaps between its marks, so its centre is a mean and needn't be a level. Weight in a distant band can pull a mark far out, and the centre too.", "Densities of states are of both spins, and are converged to about 5%, except beside narrow peaks and in dips. Those at the Fermi level are averaged over about 0.1 eV, so beside a steep edge they take in its tail.", "The rest of the states lies in shells that aren't named, such as most elements' outer s, or in no orbital, as between the atoms. Most metals' empty p shells aren't projected on, so their neighbours' counts and shares take in part of that weight.", "These states are calculated without spin–orbit coupling, which would split Ir 5d.", "The remaining notes are on the crystal's structure and ground state.", "r²SCAN puts the magnetic metals Cr, Fe and Co too low in energy beside many of their compounds, so one that has been made can seem unstable, most of all where that element is among its competing phases.", "r²SCAN can give a metal moments that are too large, or that the real one lacks, and can choose the wrong order."], "values": {"filled_shells": {"Fe 3d": {"electrons_per_atom": 6.5, "centre_eV": -3.55, "lower_mark_eV": -5.9, "upper_mark_eV": -1.0}, "Ir 5d": {"electrons_per_atom": 8.0, "centre_eV": -3.32, "lower_mark_eV": -6.3, "upper_mark_eV": -0.6}, "Zn 3d": {"electrons_per_atom": 10.0, "centre_eV": -7.25, "lower_mark_eV": -7.6, "upper_mark_eV": -5.8}}, "states_at_the_fermi_level_per_eV_per_atom": 0.81, "mean_states_per_eV_per_atom_in_ranges_from_the_fermi_level": {"−1.5 to 0 eV": 1.17, "−0.3 to 0 eV": 1.0, "0 to 0.3 eV": 0.79, "0 to 1.5 eV": 0.73}, "shares_at_the_fermi_level_percent": {"Ir 5d": 82, "Fe 3d": 6, "the rest": 11}, "states_at_the_fermi_level_per_eV_per_atom_of_its_element": {"Fe 3d": 0.41, "Ir 5d": 0.9, "Zn 3d": 0.024}}, "structure": {"cell": {"a": 3.821, "c": 7.631}, "sites": [["Fe", "1a", 0, 0, 0], ["Ir", "1c", 0.5, 0.5, 0], ["Ir", "1d", 0.5, 0.5, 0.5], ["Ir", "4i", 0, 0.5, 0.2458], ["Zn", "1b", 0, 0, 0.5]], "relaxed_in": "r²SCAN", "starting_structure": "a calculated one from the Alexandria database"}, "ground_state": {"method": "r²SCAN", "program": "our DFT code", "energy_above_hull_meV_per_atom": 99, "magnetic_order": "antiferromagnetic"}, "notes_on_the_results": {"notes": ["Within 1.5 eV of the Fermi level the density of states, per eV and atom and averaged over about 0.1 eV, is highest (1.40) at −0.55 eV. Within 1.5 eV of the Fermi level it is lowest (0.45) at +0.85 eV."]}, "run_times": {"this_property": ["Our DFT code, r²SCAN single point with density of states (16 atoms, 225 k-points, 1,377-point k-mesh for the density of states, spin-polarised): 35 s on 16 vCPUs (AMD EPYC)."]}}